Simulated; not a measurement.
{"title": "The residual resistivity of TiSi2 (C54) with V on sites of Ti, 2.9 for each 100 of all its sites, which is 9% of its Ti sites", "composition, at.%": {"Ti": 30.5, "Si": 66.7, "V": 2.9}, "the perfect crystal": "TiSi2 (C54), Fddd (70)", "series": ["The residual resistivity of TiSi2 (C54) with V on sites of Ti", "The residual resistivity of TiSi2 (C54) with defects, about 3 for each 100 of all the crystal's sites", "The residual resistivity of silicides with V on sites of the other element, about 3 for each 100 of all the crystal's sites"], "method": "The Kubo–Greenwood formula, summed by our own script on the levels and velocities of plane-wave PAW DFT in VASP 6.6.1, in r²SCAN, PBEsol and LDA, all on structures that PBEsol relaxed at 400 eV on 2×2×2 k-points. Each method has one self-consistent run on each cell, on 8 other inequivalent k-points, at 400 eV, with a Gaussian smearing of 0.1 eV and the PBE PAW datasets Si, Ti_pv and V_pv. These cells have no spin, since PBEsol, begun with parallel moments, had kept none over 0.15 μB by the end of its relaxation, though its iterations can lose weak ones. A periodic cell conducts perfectly by itself, so each one's conductivity, as a mean over directions, was summed with an added scattering rate η of 0.1 to 0.5 eV (a Lorentzian's half width), and fitted to 1/(ρ + aη) + cη. The result is the cells' mean ρ, and the extrapolation is our own. The atoms are at rest, so it leaves out phonons, as well as grain boundaries, surfaces, spin–orbit coupling and localisation beyond the cell.", "structures found by": "Three supercells of different shapes each had 70 Ti and 140 Si sites. In each, 6 random Ti atoms were replaced by V. Each cell was shaken and relaxed on the learned potential PET-MAD, and PBEsol then relaxed its atoms and its cell. The disorder is frozen in, and wasn't annealed. We didn't calculate whether the crystal would hold so much, or would hold it in this form, so a real film may instead have other defects, clusters or a second phase.", "our tests": "We compared about 680 of our results with about 3 defects for each 100 sites, in PBEsol, with the dilute limit by another method and program, which they needn't match exactly. In hosts with ample carriers, about 530 defects with no spin gave a median of 0.99 times that limit, with four fifths between 0.78 and 1.22 times, and all between 0.3 and 2.5. Another 70 weak scatterers, whose limit is under 5 µΩ·cm, gave 0.8 to 2.3 times, and 34 that were run with spin 0.2 to 1.9. In semimetals and other hosts with few carriers, 46 gave 0.1 to 3.3 times. That leaves out the cases that we call unresolved and ten whose guests lay in another place, and no larger amount was compared. The functionals share these errors, so their spread is no bound on them.", "lab check": "This method narrowly passed its lab check on crystals. r²SCAN (or PBEsol, for three with moments) was off by a factor of 1.32 on average, where our limit for passing is 1.35, against the measured residual resistivities of 21 crystals with 2 to 26% of vacancies or solutes. It gave 0.6 to 1.3 times the measured value, but 3.5 times for one nitride whose perfect crystal is unstable. It put in the right order all ten pairs that differ only in amount, and whose measured values differ by over 20%. None had interstitials or exchanged atoms, and none was of NiAl, TiN, Ru, Mo, Rh or Ir.", "doubts": ["The perfect crystal should give zero, but gives 1.1 µΩ·cm in r²SCAN, 1.4 µΩ·cm in PBEsol and 1.4 µΩ·cm in LDA, as the fit can take low transitions between a crystal's own bands for scattering. This value may be too high by about as much.", "Some of these results are doubtful; see the notes after them."], "the methods' range, as % of their mean": 2, "each element's rough share of the states at the Fermi level within the atoms' spheres, in r²SCAN, %": {"Ti": 74, "Si": 17, "V": 9}, "the first cell": {"vectors, Å": [[-4.744, -12.22, 4.236], [4.747, 4.079, 12.729], [-11.862, 8.15, 4.243]], "atoms, Å": [["Si", -15.4, -3.37, 10.56], ["Si", -3.55, -8.85, 6.36], ["Si", -14.23, -2.74, 12.71], ["Si", -2.36, -5.41, 8.51], ["Si", -3.58, -3.36, 6.36], ["Si", -3.58, -0.71, 6.35], ["Si", -2.37, -2.75, 8.48], ["Si", -2.37, 2.74, 8.49], ["Si", -1.19, 0.71, 6.35], ["Si", -1.18, 3.37, 6.36], ["Si", 0.0, 1.34, 8.48], ["Si", -4.74, -5.4, 12.72], ["Si", -3.53, -7.43, 10.59], ["Si", -3.54, -4.78, 10.61], ["Si", -2.35, -6.81, 12.69], ["Si", -2.38, -1.33, 12.72], ["Si", -1.18, -3.4, 10.6], ["Si", -1.19, -0.7, 10.6], ["Si", 0.0, -2.74, 12.73], ["Si", 0.02, 2.74, 12.76], ["Si", 1.19, 0.71, 10.61], ["Si", 1.19, 3.37, 10.61], ["Si", 2.36, 1.34, 12.76], ["Si", -2.36, -5.4, 16.96], ["Si", -1.17, -7.43, 14.83], ["Si", -1.18, -4.76, 14.84], ["Si", -4.72, -10.89, 4.22], ["Si", -4.75, -5.4, 4.24], ["Si", 1.19, -3.36, 14.84], ["Si", 1.19, -0.67, 14.85], ["Si", -2.37, -6.81, 4.25], ["Si", -2.39, -1.33, 4.21], ["Si", -1.21, -3.37, 2.13], ["Si", -1.2, -0.71, 2.11], ["Si", -11.87, 5.41, 8.49], ["Si", -4.74, -9.48, 8.47], ["Si", -5.94, 0.67, 6.37], ["Si", -5.93, 3.38, 6.36], ["Si", -4.76, 1.33, 8.49], ["Si", -9.49, -5.4, 12.72], ["Si", -3.56, 4.78, 6.36], ["Si", -8.3, -4.78, 10.59], ["Si", -2.37, 5.41, 8.48], ["Si", -7.14, -1.32, 12.71], ["Si", -5.93, -3.37, 10.59], ["Si", -5.94, -0.7, 10.6], ["Si", -4.75, -2.73, 12.72], ["Si", -4.74, 2.74, 12.74], ["Si", -3.56, 0.71, 10.6], ["Si", -3.56, 3.38, 10.61], ["Si", -2.37, 1.33, 12.74], ["Si", -2.37, 6.81, 12.73], ["Si", -1.18, 4.78, 10.61], ["Si", -5.92, -4.77, 14.84], ["Si", 0.01, 5.41, 12.72], ["Si", -4.75, -1.33, 16.95], ["Si", -3.56, -3.36, 14.84], ["Si", -3.56, -0.69, 14.84], ["Si", -2.37, -2.73, 16.96], ["Si", -7.11, -1.33, 4.27], ["Si", -1.17, 0.72, 14.85], ["Si", -1.17, 3.37, 14.86], ["Si", -4.75, -2.74, 4.24], ["Si", -4.74, 2.75, 4.24], ["Si", -3.55, 0.67, 2.11], ["Si", -8.29, -8.85, 6.35], ["Si", -2.37, 1.33, 4.24], ["Si", -7.11, -5.4, 8.48], ["Si", -5.93, -7.44, 6.35], ["Si", -5.93, -4.74, 6.36], ["Si", -4.73, -6.82, 8.48], ["Si", -4.76, -1.34, 8.45], ["Si", -8.31, 4.78, 6.37], ["Si", -13.06, -4.77, 10.57], ["Si", -7.12, 5.41, 8.48], ["Si", -11.85, -1.31, 12.73], ["Si", -10.67, -3.36, 10.59], ["Si", -10.66, -0.69, 10.64], ["Si", -9.49, -2.7, 12.72], ["Si", -9.49, 2.71, 12.73], ["Si", -8.32, 0.71, 10.64], ["Si", -8.31, 3.37, 10.6], ["Si", -7.14, 1.33, 12.74], ["Si", -7.12, 6.82, 12.73], ["Si", -5.93, 4.78, 10.61], ["Si", -5.93, 7.45, 10.6], ["Si", -4.74, 5.41, 12.73], ["Si", -9.48, -1.33, 16.97], ["Si", -8.31, -3.36, 14.84], ["Si", -8.32, -0.69, 14.81], ["Si", -7.11, -2.74, 16.96], ["Si", -7.1, 2.75, 17.01], ["Si", -5.93, 0.71, 14.85], ["Si", -5.93, 3.38, 14.86], ["Si", -4.75, 1.34, 17.0], ["Si", -9.49, 2.74, 4.25], ["Si", -3.55, 4.79, 14.85], ["Si", -3.55, 7.45, 14.85], ["Si", -7.11, 1.34, 4.24], ["Si", -11.87, -5.38, 8.47], ["Si", -10.67, -7.44, 6.35], ["Si", -10.68, -4.74, 6.35], ["Si", -9.49, -6.81, 8.48], ["Si", -9.5, -1.33, 8.45], ["Si", -8.3, -3.35, 6.36], ["Si", -8.3, -0.72, 6.37], ["Si", -7.1, -2.74, 8.44], ["Si", -7.12, 2.74, 8.49], ["Si", -13.04, 0.71, 10.61], ["Si", -1.19, -4.77, 6.37], ["Si", -11.86, 1.33, 12.75], ["Si", 0.0, -1.34, 8.48], ["Si", -10.68, 4.79, 10.6], ["Si", -10.68, 7.45, 10.6], ["Si", -9.49, 5.41, 12.73], ["Si", 2.39, 2.75, 8.49], ["Si", -8.3, 8.86, 10.61], ["Si", -13.04, -0.66, 14.85], ["Si", -7.12, 9.48, 12.74], ["Si", -0.01, -5.4, 12.69], ["Si", -10.67, 0.72, 14.83], ["Si", -10.68, 3.37, 14.85], ["Si", -9.48, 1.34, 16.97], ["Si", -9.49, 6.82, 16.97], ["Si", -8.3, 4.79, 14.85], ["Si", -8.3, 7.45, 14.85], ["Si", -7.11, 5.41, 16.97], ["Si", -7.1, 10.91, 16.98], ["Si", -5.92, 8.86, 14.85], ["Si", -10.66, -0.69, 19.12], ["Si", -9.49, 5.45, 4.24], ["Si", -14.22, -1.36, 8.48], ["Si", -8.29, 0.72, 19.11], ["Si", -13.03, -0.71, 6.37], ["Si", -11.86, -2.74, 8.46], ["Si", -11.87, 2.74, 8.49], ["Si", -10.68, 0.67, 6.37], ["Si", -10.68, 3.37, 6.37], ["Si", -9.5, 1.33, 8.5], ["Si", -9.49, 6.82, 8.48], ["Ti", -2.36, -8.15, 8.48], ["Ti", -1.18, 2.04, 10.62], ["Ti", -2.38, -0.01, 8.47], ["Ti", -3.54, -6.1, 14.83], ["Ti", 0.01, 4.08, 8.48], ["Ti", -1.18, -2.02, 14.84], ["Ti", -2.37, -4.07, 12.73], ["Ti", 0.0, 0.0, 12.73], ["Ti", -5.92, -10.19, 6.34], ["Ti", 2.39, 4.08, 12.72], ["Ti", -3.55, -6.11, 6.37], ["Ti", -4.73, -8.15, 4.23], ["Ti", -1.2, -2.03, 6.35], ["Ti", -2.38, -4.07, 4.25], ["Ti", 1.19, 2.05, 6.36], ["Ti", 0.0, -0.01, 4.22], ["Ti", -3.56, 6.12, 10.6], ["Ti", -4.75, 4.07, 8.48], ["Ti", -5.94, -2.02, 14.83], ["Ti", -7.12, -4.06, 12.72], ["Ti", -3.55, 2.04, 14.87], ["Ti", -4.75, 0.0, 12.72], ["Ti", -1.17, 6.11, 14.85], ["Ti", -2.36, 4.07, 12.73], ["Ti", -8.3, -6.09, 6.36], ["Ti", -4.74, -4.07, 16.97], ["Ti", -7.12, -4.06, 4.24], ["Ti", -3.56, 2.03, 6.36], ["Ti", -4.75, 0.01, 4.24], ["Ti", -5.92, -6.11, 10.6], ["Ti", -7.11, -8.14, 8.48], ["Ti", -3.56, -2.04, 10.59], ["Ti", -4.74, -4.08, 8.49], ["Ti", -10.68, -2.02, 14.85], ["Ti", -11.86, -4.06, 12.71], ["Ti", -8.3, 2.05, 14.86], ["Ti", -5.93, 6.12, 14.85], ["Ti", -7.12, 4.07, 12.73], ["Ti", -8.3, -2.02, 19.08], ["Ti", -4.74, 8.15, 12.73], ["Ti", -7.12, 0.01, 16.96], ["Ti", -8.31, 2.03, 6.37], ["Ti", -4.73, 4.08, 16.98], ["Ti", -5.94, 6.12, 6.36], ["Ti", -7.12, 4.09, 4.24], ["Ti", -8.31, -2.03, 10.58], ["Ti", -9.49, -4.06, 8.47], ["Ti", -5.94, 2.03, 10.62], ["Ti", -7.13, 0.0, 8.49], ["Ti", 1.18, -2.04, 10.6], ["Ti", -11.86, 4.07, 12.72], ["Ti", -8.3, 10.2, 14.87], ["Ti", -9.49, 8.15, 12.73], ["Ti", -10.66, 2.05, 19.08], ["Ti", -11.84, 0.0, 16.97], ["Ti", -13.05, 2.03, 6.37], ["Ti", -9.48, 4.07, 16.97], ["Ti", -10.68, 6.11, 6.37], ["Ti", -7.12, 8.16, 16.98], ["Ti", -13.03, -2.02, 10.6], ["Ti", -10.68, 2.05, 10.62], ["Ti", -11.86, 0.0, 8.5], ["Ti", -8.31, 6.12, 10.6], ["Ti", -9.5, 4.07, 8.48], ["V", -1.17, -6.11, 10.6], ["V", -3.56, -2.04, 2.13], ["V", -5.93, -2.03, 6.35], ["V", -9.5, 0.01, 12.73], ["V", -10.67, -2.04, 6.37], ["V", -14.22, -4.06, 8.47]]}, "notes_on_the_results": {"doubts": ["In r²SCAN, PBEsol and LDA a higher range of η moves the value by over 20%."]}, "run_times": ["relaxations with the learned potential PET-MAD, and not DFT, 4 runs (210 atoms): 27 to 32 s each on 4 vCPUs (AMD EPYC, Intel Xeon).", "PBEsol test for moments, in VASP, 3 runs (210 atoms): 1,725 to 2,230 s each on 32 vCPUs (AMD EPYC, Intel Xeon).", "PBEsol relaxation, in VASP, 4 runs (210 atoms): 601 to 1,663 s each on 32 vCPUs (AMD EPYC, Intel Xeon).", "r²SCAN single point with optical matrix elements, in VASP, 6 runs (210 atoms): 2,723 to 4,277 s each on 32 vCPUs (AMD EPYC, Intel Xeon).", "PBEsol single point with optical matrix elements, in VASP, 6 runs (210 atoms): 1,251 to 2,837 s each on 32 vCPUs (AMD EPYC).", "LDA single point with optical matrix elements, in VASP, 6 runs (210 atoms): 875 to 2,896 s each on 32 vCPUs (AMD EPYC, Intel Xeon)."]}